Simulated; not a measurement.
{"formula": "Sr3Sc(BO3)3", "space_group": "R-3", "property": "Seebeck coefficient against doping and temperature", "of": {"carriers": "electrons"}, "method": {"name": "Boltzmann equation at a constant relaxation time, on r²SCAN's bands with spin–orbit coupling", "program": "The DFT code and BoltzTraP2 26.3.1", "known_error": "In our only tests with gaps over 1 eV in r²SCAN, on three oxides and TiCoSb, whose gaps reach 2.2 eV, it fell short of all 14 measured coefficients, typically by a third."}, "notes": ["BoltzTraP2 interpolated the bands from 39 k-points that symmetry leaves distinct, and misses further points near the edges by about 3 meV.", "Each mass is that of one parabolic band with as many electrons and the same conductivity or Seebeck coefficient.", "The values without an axis are for grains of all orientations side by side.", "While one sign of carrier conducts, the coefficient depends on how the relaxation time changes with energy, and not on its length. The second set of values has scattering in proportion to the density of states, which in doped crystals missed measurements by more, nearly always falling short, and sometimes had the wrong sign.", "Doping only moves the Fermi level in the static crystal's bands, which is crude at 10²¹ per cm³. Phonon drag and polarons are left out, and whether the crystal can be so doped or so heated isn't calculated.", "The remaining notes are on the crystal's structure and ground state.", "The gap in r²SCAN is typically 20 to 30% too narrow, by our tests."], "caution": "Some of these results are doubtful; see the notes after them.", "structure": {"cell": {"a": 12.119, "c": 9.193}, "sites": [["Sr", "18f", 0.0404, 0.4709, 0.3088], ["Sc", "3a", 0, 0, 0], ["Sc", "3b", 0, 0, 0.5], ["B", "18f", 0.0569, 0.1931, 0.2333], ["O", "18f", 0.006, 0.2646, 0.1857], ["O", "18f", 0.0338, 0.8788, 0.1394], ["O", "18f", 0.0526, 0.1645, 0.3799]], "relaxed_in": "r²SCAN", "starting_structure": "a measured one from the Crystallography Open Database"}, "values": {"net_doping_per_cm3": [1e+18, 1e+19, 1e+20, 1e+21], "seebeck_coefficient_microvolt_per_K": {"300 K": [-835, -636, -439, -248], "600 K": [-890, -691, -493, -294], "900 K": [-901, -702, -504, -304]}, "seebeck_coefficient_with_scattering_by_density_of_states_microvolt_per_K": {"300 K": [-731, -533, -336, -155], "600 K": [-857, -659, -461, -269], "900 K": [-902, -704, -506, -309]}, "seebeck_coefficient_by_axis_microvolt_per_K": {"a": {"300 K": [-816, -618, -420, -227], "600 K": [-865, -667, -468, -269], "900 K": [-876, -678, -479, -278]}, "c": {"300 K": [-855, -656, -459, -270], "600 K": [-908, -710, -512, -313], "900 K": [-916, -718, -519, -319]}}, "conductivity_over_relaxation_time_1e18_per_ohm_m_s": {"300 K": [0.0011, 0.011, 0.11, 0.97], "600 K": [0.00074, 0.0074, 0.074, 0.72], "900 K": [0.00059, 0.0059, 0.059, 0.58]}, "conductivity_over_relaxation_time_by_axis_1e18_per_ohm_m_s": {"a": {"300 K": [0.00082, 0.0082, 0.081, 0.74], "600 K": [0.00048, 0.0048, 0.047, 0.45], "900 K": [0.00034, 0.0034, 0.034, 0.33]}, "c": {"300 K": [0.0015, 0.015, 0.15, 1.4], "600 K": [0.0013, 0.013, 0.13, 1.2], "900 K": [0.0011, 0.011, 0.11, 1.1]}}, "fermi_level_above_the_conduction_band_bottom_eV": {"300 K": [-0.19, -0.13, -0.07, -0.01], "600 K": [-0.44, -0.32, -0.2, -0.08], "900 K": [-0.7, -0.52, -0.34, -0.16]}, "conductivity_mass_in_electron_masses": {"300 K": [27, 27, 27, 29], "600 K": [38, 38, 38, 39], "900 K": [47, 48, 48, 49]}, "seebeck_mass_in_electron_masses": {"300 K": [14, 14, 14, 14], "600 K": [11, 11, 11, 10], "900 K": [7.8, 7.8, 7.8, 7.5]}, "highest_power_factor_over_relaxation_time_1e10_W_per_m_K2_s": {"300 K": 6.0, "600 K": 6.2, "900 K": 5.3}, "doping_at_that_power_factor_per_cm3": {"300 K": 1e+21, "600 K": 1e+21, "900 K": 1e+21}, "seebeck_coefficient_at_that_power_factor_microvolt_per_K": {"300 K": -248, "600 K": -294, "900 K": -304}, "gap_of_these_bands_eV": 5.3}, "ground_state": {"method": "r²SCAN", "program": "dft", "energy_above_hull_meV_per_atom": 0, "magnetic_order": "none"}, "notes_on_the_results": {"notes": ["The electrons are so heavy that they may hop rather than move in bands, which the calculation assumes.", "The bands have a gap of 5.30 eV, against a gap of 5.30 eV without spin–orbit coupling.", "Within 0.3 eV of their bottom, the conduction bands have minima at Γ (one valley, shared by 2 bands), at Γ (one valley, shared by 2 bands, 0.06 eV higher), at Γ (one valley, 0.07 eV higher) and at the zone-boundary point k = (0.5, 0, 0.5) (one valley, 0.25 eV higher). Here k is in the reciprocal axes of the conventional cell. Valleys with a barrier of under 15 meV between them count as one.", "The highest power factor is sought among the dopings of 10¹⁷ to 10²¹ per cm³ that give the coefficient the carriers' own sign, and leave the Fermi level within 0.5 eV of the gap. At 300, 600 and 900 K it is still rising at one of those limits."]}, "run_times": {"this_property": ["r²SCAN+SOC single point with band energies, 2 runs (32 atoms, 3×3×3 k-mesh): 29 s (bands at 19 k-points) and 47 s (bands at 56 k-points) on 16 vCPUs (AMD EPYC).", "BoltzTraP2, band interpolation and Boltzmann transport (32 atoms, 24 bands, 39 irreducible k-points): 7 s on 4 vCPUs (AMD EPYC).", "BoltzTraP2, band interpolation and search for valleys (32 atoms, 24 bands, 39 irreducible k-points): 3 s on 4 vCPUs (AMD EPYC).", "Together these used 21 vCPU-minutes."]}}